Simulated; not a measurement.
{"formula": "K3Cm(PO4)2", "space_group": "P2_1/m", "property": "refractive index and optical absorption", "method": {"name": "r²SCAN by independent particles, moved to HSE06's gap, without excitons, local fields, phonons or spin–orbit coupling", "program": "dft", "known_error": "We have no test on magnets, and in our tests on 54 other crystals with direct gaps over 1.2 eV, it missed the refractive index measured below the gap by 3% on average."}, "notes": ["In a magnet one shift for all transitions is crude, and those within an ion's own shell, which colour many such crystals, are missing. If p, d or f levels of Cm form a band edge, spin–orbit coupling mixes them, which can brighten a weak or forbidden transition, though not one that parity forbids, and can shrink the spread between polarisations. r²SCAN misplaces the f levels of Cm, so the transitions from or to them are unreliable.", "Spin–orbit coupling, which is left out, narrows the band gap by an estimated 0.72 eV, and may move the onsets by as much.", "The onsets share the error of HSE06's gap. We have no test on such magnets, and in our tests on four magnetic dioxides of actinides HSE06 missed the measured gap by 0.3 eV on average.", "Coordinates of k are in the reciprocal axes of the conventional cell.", "The remaining notes are on the crystal's structure and ground state.", "Nearly all the compounds of Cm from which the hull is built are copies of like elements' compounds, so a missing competing phase is likelier than usual.", "The gap in r²SCAN is typically 20 to 30% too narrow, by our tests.", "With spin–orbit coupling a gap in r²SCAN is usually too narrow, so it needn't be nearer the real one than the gap without.", "r²SCAN can choose the wrong magnetic order, or give one to a crystal that really has none."], "caution": "The crystal's structure or ground state is in some doubt; see the notes after the results.", "values": {"refractive_index_at_long_wavelengths": 1.63, "electronic_permittivity": 2.66, "refractive_index_at_589_nm": 1.64, "refractive_index_at_589_nm_by_polarisation": {"at 20° from a": 1.64, "along b": 1.64, "at 20° from c": 1.65}, "birefringence_at_long_wavelengths": 0.01, "birefringence_at_589_nm": 0.011, "abbe_number": 82, "onset_of_direct_absorption_at_1_per_μm_eV": 6.86, "onset_above_band_gap_eV": 0.16, "onset_of_direct_absorption_at_10_per_μm_eV": 8.16, "direct_absorption_at_589_nm_per_μm": 0, "efficiency_of_an_ideal_solar_cell_0.5_μm_thick_by_direct_absorption_percent": 0.0}, "structure": {"cell": {"a": 7.424, "b": 5.649, "c": 9.527, "beta": 90.83}, "sites": [["K", "2e", 0.0073, 0.25, 0.1903], ["K", "2e", 0.2999, 0.25, 0.9172], ["K", "2e", 0.8629, 0.25, 0.593], ["Cm", "2e", 0.5066, 0.25, 0.292], ["P", "2e", 0.3051, 0.25, 0.5742], ["P", "2e", 0.7348, 0.25, 0.9134], ["O", "2e", 0.216, 0.25, 0.4262], ["O", "2e", 0.5105, 0.25, 0.5525], ["O", "2e", 0.678, 0.25, 0.069], ["O", "2e", 0.9391, 0.25, 0.8996], ["O", "4f", 0.2484, 0.0268, 0.6562], ["O", "4f", 0.3447, 0.5272, 0.1598]], "relaxed_in": "r²SCAN", "starting_structure": "a guess, made by putting other elements into another crystal's structure, with its cell estimated from like compounds, by learned potentials and a fit to DFT's volumes"}, "ground_state": {"method": "r²SCAN", "program": "dft", "energy_above_hull_meV_per_atom": 0, "magnetic_order": "antiferromagnetic", "kind_of_order_is_decided_in_this_method": false}, "notes_on_the_results": {"notes": ["Every transition is moved up by 2.27 eV, which makes the least direct gap 6.77 eV, as in HSE06. The band gap in HSE06 is 6.70 eV, and without phonons nothing is absorbed between the two.", "The transition across r²SCAN's least direct gap, at the zone-boundary point k = (0.5, 0, 0), is forbidden or nearly so: its Kane energy 2|p|²/m is under 0.01 eV. The first transition at that point whose mean Kane energy is 1 eV or more lies 2.34 eV higher.", "Some polarisation reaches 1 per μm at 6.84 eV, and at 7.13 eV all of them do, a spread of 0.29 eV. The first polarisation lies along c and the last along a, 87° apart. In between, the strongest absorption falls back to 0.80 per μm, at 6.94 eV.", "Up to 14 eV, the mean ε₂, smoothed by 0.1 eV, has peaks of 0.38 at 7.4 eV, 1.7 at 9.1 eV and 3.2 at 12.0 eV.", "The remaining notes are on the crystal's structure and ground state.", "The magnetic order is undecided, since the lowest states are too close to rank with confidence.", "The gap depends on the order: in r²SCAN and on the same k-points, another state, with a net moment of 7.0 μB per formula unit, has a gap that is 0.08 eV narrower."]}, "run_times": {"this_property": ["HSE06 single point with band energies (28 atoms, 18 k-points, bands at 6 k-points, spin-polarised): 12 min on 16 vCPUs (AMD EPYC).", "r²SCAN single point with independent-particle optics, 2 runs (28 atoms, 96 k-points, spin-polarised): 1.9 min (1 k-point for the optics, 78 empty bands) and 22 min (109 empty bands, k·p interpolation between the k-points) on 16 vCPUs.", "Together these used 9.5 vCPU-hours."]}}